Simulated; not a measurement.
{"formula": "RbNbO3", "space_group": "P4mm", "property": "point defect", "of": {"defect": "interstitial Nb"}, "method": {"name": "r²SCAN supercell at one k-point, searched from several starting structures in PBEsol, corrected for its size, and set against HSE06's band edges", "program": "VASP 6.6.1, with our DFT code for the band edges and the permittivity, and pydefect 0.10.1 for the correction"}, "notes": ["Charges from +5 to +1 were calculated, in a supercell of 50 atoms whose images lie 10.2 Å apart. There, at one mean-value k-point, away from Γ, VASP relaxed 15 defect structures with PBEsol, and then, with r²SCAN, the best at each charge that the defect held. A relaxation stops, often at its first step in the second functional, once it is predicted to gain under 4 meV more in the first or 8 meV in the second, and that gain is counted. One that runs out of steps may have up to 50 meV left. The size correction (after Kumagai and Oba) uses a static permittivity of 6 to 42 by axis.", "Each charge's spin was chosen at a k-point that splits degenerate levels, and in PBEsol unless another came close there, so a higher one may be the true one. Only its likeliest places were calculated, so a lower one may have been missed. Only the nearest neighbours are listed, so longer bonds may be left out.", "The remaining notes are on the crystal's structure and ground state.", "The measured crystal that matches it was made under high pressure, and may be only metastable at normal pressure.", "A real form can lie above another if it is made at high pressure or temperature. DFT can also misrank two forms, as r²SCAN puts rutile above anatase, and hcp Co above bcc.", "The gap in r²SCAN is typically 20 to 30% too narrow, by our tests."], "caution": "Some of these results are doubtful; see the notes after them.", "values": {"stable_charges": null, "transition_levels": null}, "structure": {"cell": {"a": 3.837, "c": 5.506}, "sites": [["Rb", "1a", 0, 0, 0], ["Nb", "1b", 0.5, 0.5, 0.5083], ["O", "1b", 0.5, 0.5, 0.1854], ["O", "2c", 0.5, 0, 0.5974]], "relaxed_in": "r²SCAN", "starting_structure": "a measured one from the Crystallography Open Database"}, "ground_state": {"method": "r²SCAN", "program": "our DFT code", "energy_above_hull_meV_per_atom": 19, "magnetic_order": "none"}, "notes_on_the_results": {"notes": ["The band edges are HSE06's, by our DFT code, 3.1 eV apart. Aligned by the mean electrostatic potential, HSE06's valence-band top lies 0.70 eV below r²SCAN's, and its conduction-band bottom 0.30 eV above r²SCAN's, whose gap is 2.07 eV with the supercell's settings. Unless it is said below, a deep level stays put while those edges move, so its depth changes by that edge's shift.", "The defect's levels aren't settled, since at a charge of +5, +3 and +1 the whole cell rearranged. Started from the same rearrangement, the perfect supercell gains nothing that matters in PBEsol, so the rearrangement is the defect's own, and reaches too far for this cell.", "The study goes on without counting those runs of the defect, so none of the numbers below is settled. As the Fermi level rises through the gap, the defect's charge goes from +4 to +3, then +1, then 0. (+4/+3) lies 1.39 eV above the valence-band top and 1.67 eV below the conduction-band bottom. (+3/+1) lies 2.47 eV above the valence-band top and 0.59 eV below the conduction-band bottom. It takes more than one electron at once, but there the charge +2 lies 0.07 eV higher, so near that a negative U isn't shown. (+1/0) isn't settled: at a charge of 0, its electron might trap itself in so polar a crystal, and no distortion that would trap it was calculated. It isn't known whether the defect can turn negative. At a charge of +1 the electron has a wide orbital made of the band's own states, so that electron's energy is counted from the conduction-band bottom, and moves with it from r²SCAN to HSE06.", "At a charge of +3, it has 4 O at 1.95 Å, and one Rb atom has moved 1.1 Å away from it. At a charge of +4, with one unpaired electron and 81% of the atoms' spin on one Nb, it has 4 O at 1.93 Å, and one Rb atom has moved 1.3 Å away from it. At a charge of +1, it has 4 O at 2.00 Å, and one Rb atom has moved 1.1 Å away from it.", "Formation energy, not settled: 1.74 eV with the Fermi level in mid-gap (−4.24 eV at the valence-band top and 5.14 eV or less at the conduction-band bottom), under the conditions of growth that favour the defect most, with a chemical potential, counted from the element at 0 K, of −0.43 eV for Nb, in equilibrium with solid Rb₃NbO₄ from Alexandria and solid Rb₃Nb₅O₁₀ from our own calculations. Under the conditions that favour it least, it costs 7.70 eV more. Where the energy is below zero, the defect would form until it had moved the Fermi level.", "At a charge of +4 the defect can capture an electron from the conduction-band bottom, which frees 1.67 eV. Its luminescence isn't settled, since its levels aren't, so these numbers are only for information. The atoms then move, by 6.2 amu^½ Å in mass-weighted distance, and give 1.09 eV to phonons, so the emission peaks at 0.59 eV. Of that relaxation, 0.61 eV is the correction for the cell's size, mostly for the ions' polarisation beyond it. The motion and its forces are only those within the cell. By the forces that set off that motion, the phonons' mean energy is 39 meV, and so the Huang–Rhys factor is 28. That makes the band 0.49 eV wide at half its height in the cold, and 0.61 eV at 300 K. The two states' parabolas cross 0.08 eV up, which is the classical barrier to capture without light. Any error in HSE06's gap passes into these energies.", "At a charge of +5, +3 and +1 at least one starting structure didn't settle, or rearranged the whole cell, and is left out. Where Nb has a partly filled d or f shell, its levels are less sure, since r²SCAN misplaces such a shell.", "These further numbers aren't settled. States at a charge of +5, +3 and +1 aren't counted, since the whole cell rearranged. If they are counted, then by r²SCAN's own states, at +5, +4, +3, +2 and +1, (+5/+3) lies 1.02 eV below the conduction-band bottom, and (+3/+1) lies 0.13 eV below the conduction-band bottom. A carrier in a wide orbital is counted from its band edge there, and moves with it from r²SCAN to HSE06. The energy of so spread an electron depends on the cell. At its one k-point, the perfect crystal's lowest empty level lies 0.00 eV above the conduction-band bottom. The formation energy in mid-gap is then −0.97 eV, under the conditions of growth that favour the defect most. With a calculated band mass of 0.51 free-electron masses, a hydrogen-like model would bind the electron at a charge of 0 by roughly 0.014 eV.", "The remaining notes are on the crystal's structure and ground state.", "The crystal's relaxation moved far from the starting structure.", "Its volume ends 17% larger and its cell's c ends 28% longer than in the measured structure from which it began, which is beyond the usual error.", "The crystal lies 19 meV per atom above another structure of this formula, a measured one (COD 1530739) in space group P-1."], "on_the_method": {"known_error": "This sort of defect wasn't checked systematically, but donors' levels deeper than 0.1 eV were 0.4 eV from measured ones on average, and anion vacancies' 0.6 eV; formation energies were 0.5 eV off for Schottky and Frenkel pairs, nearly all in halides, and a like calculation of neutral oxygen vacancies was 0.8 eV off."}}, "run_times": {"this_property": ["Our DFT code, r²SCAN single point (5 atoms, 100 k-points): 6 s on 4 vCPUs (Intel Xeon).", "Our DFT code, HSE06 single point with band energies (5 atoms, 108 k-points, bands at 2 k-points): 11 s on 16 vCPUs (AMD EPYC).", "Our DFT code, r²SCAN single point with band energies (5 atoms, 216 k-points, bands at 4 k-points): 11 s on 4 vCPUs (Intel Xeon).", "Our DFT code, r²SCAN DFPT Γ-point phonons, permittivity and Born charges with their ground state (5 atoms, 100 k-points, further k-points of its own for the field's response): 63 s on 4 vCPUs (Intel Xeon).", "pydefect, finite-size charge corrections, 25 runs: 1 to 4 s each on 4 vCPUs, summing to 54 s.", "Its runs, timed or not, include those on the perfect crystal, and any on an element, but not those behind its hull of competing phases."]}}